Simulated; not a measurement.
{"formula": "Ta3Pd3Te14", "space_group": "P2_1/m", "property": "orbital make-up of the electronic states", "method": {"name": "r²SCAN+rVV10, with Löwdin's projections of the states", "program": "our DFT code", "known_error": "In our tests on 61 crystals, our DFT code and VASP agreed within 0.05 eV on a centre and 1 point on a share nine times in ten, but another choice of orbitals often changes a share by 10 to 60% of itself, and typically moves a centre by 0.1 eV, or by 0.3 for an early metal's d and 0.7 for a metal's p."}, "notes": ["Our DFT code projects the states on free atoms' orbitals, made orthogonal by Löwdin's method, and our own script averages over energy, so counts and shares are approximate.", "A shell's centre is the mean energy of the middle 80% of its filled states, over all its element's atoms, and its marks are the means around their 10% and 90% points. Its count includes its share of the bonds, so a formally empty shell has one too.", "Energies are from the Fermi level, and states are counted down to −12 eV, or −17 for Ta 5d, Te 5s and Te 5p. A shell may have gaps between its marks, so its centre is a mean and needn't be a level. Weight in a distant band can pull a mark far out, and the centre too.", "Densities of states are of both spins, and are converged to about 5%, except beside narrow peaks and in dips. Those at the Fermi level are averaged over about 0.1 eV, so beside a steep edge they take in its tail.", "The rest of the states lies in shells that aren't named, such as most elements' outer s, or in no orbital, as between the atoms. Most metals' empty p shells aren't projected on, so their neighbours' counts and shares take in part of that weight.", "These states are calculated without spin–orbit coupling, which would split Ta 5d and Te 5p."], "values": {"filled_shells": {"Pd 4d": {"electrons_per_atom": 9.2, "centre_eV": -3.82, "lower_mark_eV": -5.3, "upper_mark_eV": -2.1}, "Ta 5d": {"electrons_per_atom": 4.0, "centre_eV": -2.96, "lower_mark_eV": null, "upper_mark_eV": -1.0}, "Te 5s": {"electrons_per_atom": 1.8, "centre_eV": -11.53, "lower_mark_eV": -12.8, "upper_mark_eV": -7.0}, "Te 5p": {"electrons_per_atom": 4.1, "centre_eV": -3.23, "lower_mark_eV": -5.6, "upper_mark_eV": -1.0}}, "states_at_the_fermi_level_per_eV_per_atom": 0.34, "mean_states_per_eV_per_atom_in_ranges_from_the_fermi_level": {"−1.5 to 0 eV": 0.49, "−0.3 to 0 eV": 0.28, "0 to 0.3 eV": 0.33, "0 to 1.5 eV": 0.46}, "shares_at_the_fermi_level_percent": {"Te 5p": 64, "Ta 5d": 17, "Pd 4d": 12, "Te 5s": 3, "the rest": 4}, "states_at_the_fermi_level_per_eV_per_atom_of_its_element": {"Pd 4d": 0.28, "Ta 5d": 0.38, "Te 5s": 0.015, "Te 5p": 0.31}}, "structure": {"cell": {"a": 14.416, "b": 3.777, "c": 20.823, "beta": 105.16}, "sites": [["Pd", "2e", 0.0184, 0.25, 0.2737], ["Pd", "2e", 0.3705, 0.25, 0.6337], ["Pd", "2e", 0.7489, 0.25, 0.9792], ["Ta", "2e", 0.0789, 0.25, 0.8465], ["Ta", "2e", 0.446, 0.25, 0.1914], ["Ta", "2e", 0.8016, 0.25, 0.5435], ["Te", "2e", 0.0466, 0.25, 0.413], ["Te", "2e", 0.0598, 0.25, 0.1519], ["Te", "2e", 0.1202, 0.25, 0.7299], ["Te", "2e", 0.1129, 0.25, 0.9907], ["Te", "2e", 0.1838, 0.25, 0.5557], ["Te", "2e", 0.3138, 0.25, 0.4093], ["Te", "2e", 0.3895, 0.25, 0.0468], ["Te", "2e", 0.4435, 0.25, 0.8596], ["Te", "2e", 0.5553, 0.25, 0.7061], ["Te", "2e", 0.6082, 0.25, 0.4537], ["Te", "2e", 0.6435, 0.25, 0.2776], ["Te", "2e", 0.7076, 0.25, 0.8439], ["Te", "2e", 0.7722, 0.25, 0.1115], ["Te", "2e", 0.841, 0.25, 0.6872]], "relaxed_in": "r²SCAN+rVV10", "starting_structure": "a calculated one from the Materials Project"}, "ground_state": {"method": "r²SCAN+rVV10", "program": "our DFT code", "energy_above_hull_meV_per_atom": 4, "magnetic_order": "none"}, "notes_on_the_results": {"notes": ["Part of Ta 5d lies far down, among the s bands, which pull its lower mark down to −8.1 eV, so that isn't given as a value.", "Within 1.5 eV of the Fermi level the density of states, per eV and atom and averaged over about 0.1 eV, is highest (0.74) at the upper end of that range. Within 1.5 eV of the Fermi level it is lowest (0.27) at −0.20 eV."]}, "run_times": {"this_property": ["Our DFT code, r²SCAN+rVV10 single point with density of states (40 atoms, 90 k-points, 340-point k-mesh for the density of states): 8.5 min on 16 vCPUs (AMD EPYC)."]}}